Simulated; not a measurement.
{"fragment": "cyclo[CH2CH2CHCHCH]", "formula": "C5H7", "face": "MnP-type RhSi(011)", "about": "Part of a network of reactions for the thermal atomic layer deposition of RhSi on itself. The slab was cut from the crystal at rev-vdW-DF2's lattice (a = 5.570, b = 3.107, c = 6.393 Å), and is 7.0 Å thick, with its lowest 50% of atoms held and Si outermost. In rev-vdW-DF2 it had the lowest surface energy of 38 endings of 9 low-index faces that aren't polar, each in its smallest cell, at chemical potentials midway between those of the film's equilibria with its two neighbouring solids. In rev-vdW-DF2's tests of this slab with Cl, CO and an adatom, a finer k-mesh than the energies' moved an energy of adsorption by up to 0.02 eV (1.2%), and more held layers by 0.05 eV (3.8%), where the percentages are of those energies' mean size. The film is taken to be this form of the crystal, though it may grow in another, or be amorphous.", "method": "Plane-wave PAW DFT. rev-vdW-DF2 made the structures and vibrations, from starts that learned potentials proposed, and r²SCAN+rVV10, optB88-vdW and RPBE are single points on those structures. optB88-vdW is close kin to rev-vdW-DF2, so their agreement shows little, and RPBE has no dispersion, so it binds large fragments too weakly. A star marks what is adsorbed. Each fragment is alone in its cell on a clean face, where a film that grows is crowded and rough. Energies are electronic, with no zero-point energy unless they say so. The slab is Rh48Si48, with its lowest 48 atoms held, in a cell of 1.58 nm² by 25 Å, with a dipole correction. Its k-mesh is 2×2 shifted for structures and 2×2 shifted for energies, which are extrapolated from a Gaussian smearing of 0.2 eV. Each energy had a search for lower electronic states. rev-vdW-DF2's also tested for a magnet, and the other methods have spin only where it found one. Free molecules and solids were relaxed in rev-vdW-DF2 too, in cells and meshes of their own, and each method has one cutoff for them and the slab. Atoms count as bonded within 1.22 times the sum of their covalent radii plus 0.1 Å, and hollows of different stacking aren't told apart. Wavenumbers are with the slab held still, so by the reduced mass the stretch of a bond to one of its atoms is too low, by up to about half where that atom is much the lighter.", "search": "The learned potential PET-MAD relaxed 112 starts, which were made by docking it at random sites. It then tried 96 changes to the lowest. Another learned potential relaxed 144 more starts. DFT relaxed 5 of the proposed structures.", "known_errors": ["Against 9 binding energies of H, O and small molecules on Ru, Rh and Ir, derived from measurements, the mean absolute error was 0.33 eV (29% of the mean size) in rev-vdW-DF2, 0.49 (43%) in r²SCAN+rVV10, 0.33 (29%) in optB88-vdW and 0.29 (25%) in RPBE. In rev-vdW-DF2, all of them were too strong. RPBE's error is mostly that of NH₃ and two alkanes, which it binds too weakly or not at all. In rev-vdW-DF2, 7 differences between them of over 0.2 eV (0.61 on average) were 25% off, and 100% had the right sign. So rev-vdW-DF2 missed our pass mark (0.2 eV and 25%, with differences under 50% off and 85% right in sign). Trends between faces are barely tested. No measured case had a halogen, a precursor or a large ligand, or was on Mo or a compound.", "A random 75 early fragments were searched again, about three times as hard and from another seed. In rev-vdW-DF2 that found a state over 0.1 eV lower (3% of a mean formation energy) in 6 of them, by at most 0.8 eV. The larger ones among them had had about 50 to 65 starts on PET-MAD, where later ones have 112."], "first_starts_that_became_something_else_on_PET-MAD": {"cyclo[CCHCH2CH2CH]* + H*": 1, "[CH]1[CH]2[CH2][CH2][CH]12*": 1}, "formation_energy_eV": {"reaction": "5 CH4(g) → cyclo[CH2CH2CHCHCH]* + 6.5 H2(g)", "rev-vdW-DF2": 4.0, "r²SCAN+rVV10": 4.45, "optB88-vdW": 4.02, "RPBE": 5.63, "range": "1.63 eV, 36% of their mean size (0.45 eV without RPBE)", "signs": "agree"}, "in_rev-vdW-DF2": {"bonded": "C to 1 Rh; C to 1 Si (×2)", "bonds_to_the_slab_Å": {"C1–Rh(s)": [2.23], "C3–Si(s)": [1.9], "C11–Si(s)": [1.91]}, "own_bonds_Å": {"C1–C3": 1.55, "C3–C5": 1.55, "C5–C8": 1.54, "C1–C11": 1.53, "C8–C11": 1.53}, "bader_charge_e": -1.25, "bader_charges_e": {"C1": -0.13, "C3": -0.63, "C5": 0.03, "C8": 0.04, "C11": -0.61}, "work_function_eV": {"clean": 4.84, "with_it": 4.55}, "d_band_centre_of_the_bonded_atoms_when_clean_eV": -2.06, "largest_move_of_a_slab_atom_Å": 0.22, "poses_and_their_eV_above_it_on_the_structures_mesh": [["C to 1 Rh; C to 1 Si (×2)", 0.0], ["C to 1 Rh; C to 1 Si (×2)", 0.04], ["C to 1 Rh; C to 1 Si (×2)", 0.05], ["C to 1 Rh; C to 1 Si", 0.14], ["C to 1 Si", 0.18]], "structure_Å": "C1 0.00 0.00 1.46; H2 -0.64 0.84 1.74; C3 1.47 0.14 1.94; H4 1.59 1.01 2.60; C5 1.83 -1.19 2.64; H6 2.34 -1.88 1.94; H7 2.52 -1.04 3.49; C8 0.48 -1.80 3.06; H9 0.14 -1.36 4.01; H10 0.53 -2.89 3.20; C11 -0.48 -1.38 1.93; H12 -1.54 -1.39 2.22; Rh(s) -0.05 0.06 -0.76; Si(s) 2.19 0.41 0.20; Si(s) -0.32 -2.21 0.22"}, "run_times": ["a search for a fragment's poses with the learned potential PET-MAD (108 atoms): 693 s on 16 vCPUs (Intel Xeon).", "relaxations with a learned potential, and not DFT (108 atoms): 28 s on one shared H100.", "rev-vdW-DF2 relaxation of a slab, 6 runs (96 to 108 atoms): 34 to 426 s each on 16 vCPUs (AMD EPYC, Intel Xeon).", "rev-vdW-DF2 single point on a slab, with a search for lower electronic states, 3 runs (96 to 108 atoms): 30 to 257 s each on 16 vCPUs (AMD EPYC).", "r²SCAN+rVV10 single point on a slab, with a search for lower electronic states, 2 runs (96 to 108 atoms): 138 to 153 s each on 16 vCPUs (AMD EPYC).", "optB88-vdW single point on a slab, with a search for lower electronic states, 2 runs (96 to 108 atoms): 26 to 48 s each on 16 vCPUs (AMD EPYC, Intel Xeon).", "RPBE single point on a slab, with a search for lower electronic states, 2 runs (96 to 108 atoms): 19 to 28 s each on 16 vCPUs (AMD EPYC).", "rev-vdW-DF2 force constants of an adsorbate by finite differences in the DFT code, 2 runs (108 atoms): 624 to 1,527 s each on 16 vCPUs (AMD EPYC, Intel Xeon)."]}